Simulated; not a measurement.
{"formula": "Zn4Se3S", "space_group": "P-43m", "property": "large polarons", "method": {"name": "r²SCAN, by Fröhlich's model and Feynman's solution of it, from the band masses, the Born charges and the vibrations at Γ", "program": "dft", "known_error": "In our tests on six simple semiconductors and halides, the electrons' coupling lay within 20% of the value that follows from measurements in five (listed by Devreese, arXiv:cond-mat/0004497) and was half of it in CuCl (whose measured phonon we took from memory), and holes, edges of d or f bands and compounds of Pb, Bi or Po weren't tested."}, "notes": ["Spin–orbit coupling is left out. Where the edge is made of the p, d or f levels of Se, it can change a mass severalfold, and the other values change with the mass.", "Masses are in electron masses, at the polar phonons' energy from each band edge, and α is the Fröhlich coupling. The model leaves out short-range forces, which can trap a carrier whatever its α.", "The remaining notes are on the crystal's structure and ground state.", "The gap in r²SCAN is typically 20 to 30% too narrow, by our tests."], "values": {"electron_frohlich_coupling": 0.418, "electron_polaron_binding_meV": 14, "electron_polaron_mass_m_e": 0.15, "hole_frohlich_coupling": 0.902, "hole_polaron_binding_meV": 31, "hole_polaron_mass_m_e": 0.86, "mean_longitudinal_polar_phonon_meV": 34}, "structure": {"cell": {"a": 5.597}, "sites": [["Zn", "4e", 0.2436, 0.2436, 0.2436], ["Se", "3c", 0, 0.5, 0.5], ["S", "1a", 0, 0, 0]], "relaxed_in": "r²SCAN", "starting_structure": "an ordered model of a disordered alloy, made by putting other elements into a structure from the Materials Project or the Crystallography Open Database and relaxing it with the learned potential PET-OMat"}, "ground_state": {"method": "r²SCAN", "program": "dft", "energy_above_hull_meV_per_atom": 7, "magnetic_order": "none"}, "notes_on_the_results": {"notes": ["ε∞ is 6.15 and ε₀ is 9.27, and 1/ε∞ − 1/ε₀, as a mean over directions, is 0.0546. The longitudinal polar modes that screen most lie between 29 and 38 meV.", "Electrons, at Γ: the conductivity mass is 0.14, and α uses ⟨√m⟩² = 0.14. Summed over the polar modes, α is 0.42, and with a mean phonon of 34 meV the length √(ħ/2mω) is 28.1 Å. The polaron is bound by 14.1 meV, and its mass is 0.15.", "Holes, at Γ: the conductivity mass is 0.72, and α uses ⟨√m⟩² = 0.67, over 3 bands. Summed over the polar modes, α is 0.90, and with a mean phonon of 34 meV the length √(ħ/2mω) is 13.0 Å. The polaron is bound by 30.7 meV, and its mass is 0.86. By direction and band, the masses run from about 0.12 to 2.7 or more, so one mass stands for them only roughly."]}, "run_times": {"this_property": ["r²SCAN DFPT Γ-point phonons, permittivity and Born charges with their ground state (8 atoms, 5×5×5 k-mesh, 5×5×5 k-mesh for the density and further k-points of its own for the field's response): 20 s on 16 vCPUs (AMD EPYC).", "r²SCAN single point with band energies (8 atoms, 54 k-points, bands at 49 k-points): 12 s on 4 vCPUs (AMD EPYC).", "Together these used 6.1 vCPU-minutes."]}}